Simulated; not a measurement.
{"molecule": "IrMeCl2", "what": "The cross section and rate for the ionisation of dichloro(methyl)iridium by electrons, with its polarisability, in the gas", "formula": "CH3Cl2Ir", "ligands": {"Me": "methyl"}, "about": "Each species is calculated as one molecule in vacuum, in its lowest form found. Molecules are chosen to fill series, and some have never been made.", "series": ["The ions of MMeCl2, in the gas", "The ions of IrCl2X, in the gas", "The ions of IrMe₃₋ₙClₙ, in the gas", "The ions of IrMeClₙ, in the gas"], "method": {"structure": "The lowest form found of the neutral, a triplet, from starts that the learned potential OrbMol-v2 proposed. It was relaxed in ωB97X-D3(BJ), in PySCF.", "cross_section": "The binary-encounter-Bethe (BEB) model of Kim and Rudd (Phys. Rev. A 50, 3954), a formula with no fitted constant, on the binding and kinetic energies of Hartree–Fock orbitals from PySCF 2.15.1. Those are in def2-TZVP. The level with the largest share (80%) of the orbital that ωB97X-D3(BJ)'s ion lacks is moved to ωB97M-V's vertical ionisation energy, as is any that lies above that, and the others keep Hartree–Fock's energies, which are often too deep. The rates depend strongly on those levels, so they're rougher than the peak. It's the total over all the ions that a collision gives, but leaves out excitation followed by autoionisation. Orbitals of like energies are listed together. Atoms beyond Ne have that basis uncontracted, and SBKJC core potentials, after Huo and Kim (Chem. Phys. Lett. 319, 576). Ionisation from those cores is left out.", "on_G₀W₀'s_levels": "The same sum, on ωB97X-D3(BJ)'s orbitals in that basis, with their binding energies from PySCF's G₀W₀ (density-fitted, by analytic continuation), and with no level moved. Each estimates a band of the photoelectron spectrum, without spin–orbit coupling, though beyond about 20 eV a real band often breaks up into satellites. Levels that DFT puts deeper than 40 eV only keep DFT's energies, and are marked so. A level's make-up is Löwdin's, in the free atoms' orbitals. Each spin has levels of its own, which only roughly stand for the ion's multiplets.", "dipole_and_polarisability": "ωB97M-V without its VV10 term, in PySCF, with all electrons in x2c-TZVPPall and diffuse functions. The polarisability is the electronic part alone, from the dipole in small static fields."}, "checks_against_measurements": ["On 1 measured peak cross section of a transition metal's compound, BEB on Hartree–Fock's levels is off by 0.30 Å² (2.0%), but that is too few to judge. BEB on G₀W₀'s levels is off by 9.7%.", "The rates, and the cross sections away from the peak, aren't checked.", "On 23 measured first photoelectron bands of transition metals' compounds (mostly closed shells), G₀W₀ is off by a mean of 0.25 eV (2.6%) and at most 0.7 eV, which passes the limit of 5% that was set beforehand. Their deeper levels aren't checked.", "On 16 measured polarisabilities (of hydrides, halides, three metallocenes and OsO4), ωB97M-V is off by a mean of 0.31 Å³ (3.6%), which passes the limit of 6% that was set beforehand, as do its trends. It had no case like this one, so this counts as unchecked."], "vertical_ionisation_energy_eV": {"ωB97M-V": 9.45, "PBE0-D3(BJ)": 9.23, "r²SCAN-D4": 9.13, "B2GP-PLYP-D3(BJ)": 9.32, "CCSD(T)": 9.43}, "Hartree–Fock_orbitals_[binding_eV,kinetic_eV,electrons]": [[10.7, 43.7, 1, "moved to the ionisation energy"], [11.3, 39.0, 2], [11.4, 46.3, 1], [12.2, 37.5, 1], [12.6, 22.7, 2], [12.8, 26.8, 2], [12.8, 31.7, 1], [13.1, 23.9, 1], [13.6, 30.1, 1], [13.7, 34.5, 1], [13.8, 47.6, 1], [14.1, 37.3, 1], [14.7, 50.8, 1], [15.3, 36.1, 1], [16.0, 29.7, 1], [16.3, 44.6, 1], [16.7, 27.9, 2], [16.9, 34.5, 2], [17.9, 38.8, 1], [26.4, 34.8, 2], [29.0, 15.9, 2], [29.7, 15.4, 2], [66.6, 60.7, 3], [70.9, 60.0, 3], [114.8, 46.1, 1], [117.9, 45.5, 1], [306.7, 436.0, 2]], "BEB_cross_section_Å²": {"10 eV": 0.0336, "12 eV": 0.25, "15 eV": 1.61, "20 eV": 4.81, "30 eV": 9.31, "50 eV": 13.0, "70 eV": 13.8, "100 eV": 13.5, "200 eV": 10.8, "500 eV": 6.35, "1000 eV": 3.85}, "its_peak": {"eV": 75, "Å²": 13.9}, "BEB_rate_coefficient_for_Maxwellian_electrons_m³_per_s": {"kT = 2 eV": {"value": 2.4e-16, "with_the_methods'_highest_and_lowest_ionisation_energies": [2.4e-16, 2.5e-16]}, "kT = 3 eV": {"value": 2.3e-15, "with_the_methods'_highest_and_lowest_ionisation_energies": [2.3e-15, 2.3e-15]}, "kT = 5 eV": {"value": 1.7e-14, "with_the_methods'_highest_and_lowest_ionisation_energies": [1.7e-14, 1.7e-14]}, "kT = 10 eV": {"value": 9.2e-14, "with_the_methods'_highest_and_lowest_ionisation_energies": [9.2e-14, 9.3e-14]}}, "on_G₀W₀'s_levels": {"G₀W₀_levels_[binding_eV,kinetic_eV,electrons,make-up]": [[9.2, 46.4, 1, "70% Ir 5d"], [9.4, 55.2, 1, "83% Ir 5d"], [9.9, 46.4, 2, "54% Cl 3p, 44% Ir 5d"], [10.0, 46.5, 1, "65% Ir 5d"], [10.3, 56.2, 1, "83% Ir 5d"], [11.8, 23.6, 2, "93% Cl 3p"], [12.1, 26.6, 1, "85% Cl 3p"], [12.4, 25.1, 3, "87% Cl 3p"], [12.4, 27.5, 1, "88% Cl 3p"], [12.8, 34.0, 2, "40% Cl 3p, 25% C 2p"], [13.0, 41.1, 1, "43% Ir 5d, 36% C 2p"], [13.6, 38.1, 1, "55% Ir 5d, 43% Cl 3p"], [13.7, 33.7, 1, "41% Cl 3p, 23% Ir 5d"], [15.0, 30.6, 1, "53% Cl 3p, 24% Ir 5d"], [15.2, 27.7, 3, "51% C 2p, 29% H 1s"], [15.3, 32.5, 1, "60% Cl 3p, 29% Ir 5d"], [15.6, 32.3, 1, "35% C 2p, 33% Ir 5d"], [23.0, 35.6, 2, "53% C 2s, 38% H 1s"], [24.6, 16.1, 1, "98% Cl 3s"], [25.3, 15.8, 3, "88% Cl 3s"], [60.4, 60.8, 3, "99% Ir 5p", "DFT's"], [61.4, 60.7, 2, "100% Ir 5p", "DFT's"], [62.8, 60.5, 1, "99% Ir 5p", "DFT's"], [104.4, 46.8, 2, "98% Ir 5s", "DFT's"], [280.6, 435.5, 2, "99% C 1s", "DFT's"]], "BEB_cross_section_Å²": {"10 eV": 0.0937, "12 eV": 0.747, "15 eV": 2.87, "20 eV": 6.88, "30 eV": 12.0, "50 eV": 15.9, "70 eV": 16.6, "100 eV": 16.0, "200 eV": 12.5, "500 eV": 7.29, "1000 eV": 4.4}, "its_peak": {"eV": 70, "Å²": 16.6}, "BEB_rate_coefficient_for_Maxwellian_electrons_m³_per_s": {"kT = 2 eV": 4.7e-16, "kT = 3 eV": 3.8e-15, "kT = 5 eV": 2.4e-14, "kT = 10 eV": 1.2e-13}, "agreement": "Its first level, at 9.21 eV, is 3% below ωB97M-V's vertical ionisation energy. Its peak is 20% above that on Hartree–Fock's levels, and its rate at kT = 3 eV is 70% above theirs."}, "in_ωB97M-V": {"dipole_moment_D": 1.2, "mean_polarisability_Å³": 12.4}, "atoms_in_ωB97X-D3(BJ)_Å": "Ir 0.000 0.000 0.000; C 0.140 -0.783 -1.851; H -0.796 -0.578 -2.368; H 0.975 -0.301 -2.362; H 0.297 -1.858 -1.753; Cl -2.013 0.870 -0.070; Cl 1.997 -0.628 0.663", "run_times": ["ωB97X-D3(BJ) relaxations of a neutral species, with its vibrations, and its single points in four functionals and with spin–orbit coupling, and its ions at that structure, its Hartree–Fock orbitals and its dipole in small fields, in PySCF (7 atoms): 1,748 s on 4 vCPUs (AMD EPYC).", "ωB97X-D3(BJ) single points of a neutral and its cation, with the neutral's Hartree–Fock orbitals and G0W0 levels, in PySCF (7 atoms): 55 s on 4 vCPUs (AMD EPYC)."]}